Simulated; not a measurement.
{"formula": "Sr3InO", "space_group": "C2/m", "property": "optical response and colour of a metal", "method": {"name": "r²SCAN+rVV10", "program": "dft", "known_error": "In our tests on 21 metals, its reflectance near 633 nm missed the measured one by 4 percentage points in the median, but by 19 to 28 in copper, TiN and AuAl₂, and in an earlier test by 38 in VN."}, "notes": ["The spectrum is that of independent particles, without local fields or spin–orbit coupling. The free electrons' damping isn't calculated, but taken as 0.1 eV. The transitions between bands are smeared by 0.1 eV, and their lifetimes, which would smooth peaks and dips, are left out.", "A reflectance is a flat surface's at normal incidence, and the colour is that of its mirror reflection in daylight. They and ε are means over polarisations. The film is free-standing and has that mean ε, and the sunlight is AM1.5G. The sphere is far smaller than the wavelength, and a value for a range is a mean over photon energy.", "The lowest plasmon is taken as the first energy at which ε₁ rises through zero with an ε₂ under 2, or under 5 if that zero is sharp. The strongest peak of energy loss can lie far higher."], "structure": {"cell": {"a": 15.119, "b": 3.956, "c": 12.287, "beta": 112.55}, "sites": [["Sr", "4i", 0.0481, 0, 0.3909], ["Sr", "4i", 0.1123, 0, 0.965], ["Sr", "4i", 0.3028, 0, 0.314], ["In", "4i", 0.4153, 0, 0.8193], ["O", "4i", 0.1059, 0, 0.6007]], "relaxed_in": "r²SCAN+rVV10", "starting_structure": "a calculated one from the Alexandria database"}, "values": {"unscreened_plasma_energy_of_free_electrons_eV": 2.43, "least_unscreened_plasma_energy_over_polarisations_eV": 1.64, "polarisation_of_plasmon_and_onset": "in the direction in which the crystal conducts best", "lowest_plasmon_eV": 6.01, "interband_onset_eV": null, "reflectance_percent": {"450 nm": 30, "550 nm": 45, "633 nm": 44, "650 nm": 47}, "permittivity_at_633_nm": {"ε1": -2.2, "ε2": 5.7}, "interband_ε2": {"0.5 eV": 39, "0.75 eV": 35, "1 eV": 21, "1.25 eV": 13, "1.5 eV": 8.4, "2 eV": 5.7, "3 eV": 3.6, "5 eV": 3.3}, "plasmonic_quality_−ε1/ε2_at_633_nm": 0.39, "colour_CIELAB": {"L*": 72, "a*": -6, "b*": 15, "C*": 16}, "sunlight_absorbed_by_an_opaque_piece_percent": 48, "daylight_through_a_10_nm_film_percent": 58, "width_of_hyperbolic_range_eV": 0.0, "absorption_of_a_small_sphere_in_water_um2_per_um3": {"400 to 700 nm": 44, "700 to 1350 nm": 13}, "mean_interband_ε2_from_800_to_2500_nm": 23}, "ground_state": {"method": "r²SCAN+rVV10", "program": "dft", "energy_above_hull_meV_per_atom": 151, "magnetic_order": "none"}, "notes_on_the_results": {"notes": ["The free electrons' plasma energy is 2.43 eV (3.3 along b, 2.1 perpendicular to the bc plane and 1.6 along c). The plasmon is given for light polarised in the direction in which the crystal conducts best. That polarisation's ε₁ first rises through zero at 3.66 eV, but with an ε₂ of 2.3 that is too damped to count as a plasmon. With such a loss a zero counts only if its width is under a fifth of its energy, and this one's width is 1.01 eV. The lowest zero that is sharp, or has little loss, is the plasmon at 6.01 eV.", "Up to 8 eV, the mean ε₂ of the transitions between bands has local peaks of 44 at 0.6 eV, 3.7 at 4.8 eV and 1.8 at 7.5 eV. For light polarised in the direction in which the crystal conducts best, the ε₂ of the transitions between bands is already over 1 at 0.3 eV, the lowest energy that is looked at, so no onset is given. A clear window, in which it stays under 1 just above the plasmon, is looked for only where the plasmon lies under 5 eV.", "At 633 nm, by axis, ε is −3.3 + 6.0i at 48° from a, −2.4 + 4.7i along b and −0.95 + 6.2i at 25° from c. Depending on the polarisation, the reflectance runs from 38 to 49%, a contrast of 11 points.", "Between 0.5 and 5 eV, a small sphere of it in water absorbs with its most prominent peak at 2.44 eV, where its cross-section for each volume is 54 μm² per μm³ and ε is −1.8 + 3.0i. By 5 eV that cross-section has risen further, to 80. The sphere's plasmon needs ε₁ near −3.5 and a small ε₂.", "From 5.55 eV to 6.53 eV, ε₁ is negative for one polarisation and positive for another, and that is the widest of several such stretches. But to count as hyperbolic it has to be larger in size than ε₂ in both, and no such range is 0.05 eV wide. Within that stretch it comes nearest at 6.16 eV, where ε is −0.26 + 2.0i at 5° from c and 0.28 + 2.2i nearly perpendicular to the bc plane.", "The remaining notes are on the crystal's structure and ground state.", "The crystal lies 151 meV per atom above another structure of this formula, one from OQMD in space group Pm-3m."]}, "run_times": {"this_property": ["r²SCAN+rVV10 single point with independent-particle optics (10 atoms, 225 k-points, 172 bands, k·p interpolation between the k-points): 69 s on 16 vCPUs (Intel Xeon)."]}}